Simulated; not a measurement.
{"formula": "YPd6In5", "space_group": "Cmmm", "property": "plasma frequency and Fermi velocity", "method": {"name": "r²SCAN", "program": "The DFT code and BoltzTraP2 26.3.1", "known_error": "In our tests on 28 metals, its plasma frequencies missed the measured ones by 13% in the median and were mostly too high, most of all in the magnets Fe and FeSn, at 1.7 and 2.6 times the measured."}, "notes": ["BoltzTraP2 interpolated the bands from 1134 irreducible k-points. The sums over the Fermi surface are at 300 K, without spin–orbit coupling. The plasma frequency is Drude's, unscreened. All electrons are taken to have one mean free path λ, which isn't calculated. Correlations that make electrons heavier are left out."], "values": {"plasma_frequency_eV": 5.07, "rms_fermi_velocity_1e5_m_per_s": 7.43, "resistivity_times_mean_free_path_1e-16_ohm_m2": 14.7, "lowest_plasma_frequency_eV": 4.45, "highest_plasma_frequency_eV": 5.89, "resistivity_times_mean_free_path_along_best_axis_1e-16_ohm_m2": 11.6, "resistivity_times_mean_free_path_along_worst_axis_1e-16_ohm_m2": 17.6}, "structure": {"cell": {"a": 4.681, "b": 13.96, "c": 6.626}, "sites": [["Y", "2a", 0, 0, 0], ["Pd", "4l", 0, 0.5, 0.2617], ["Pd", "8n", 0, 0.1724, 0.2565], ["In", "2d", 0, 0, 0.5], ["In", "4i", 0, 0.3344, 0], ["In", "4j", 0, 0.3364, 0.5]], "relaxed_in": "r²SCAN", "starting_structure": "a calculated one from the Alexandria database"}, "ground_state": {"method": "r²SCAN", "program": "dft", "energy_above_hull_meV_per_atom": 18, "magnetic_order": "none"}, "notes_on_the_results": {"notes": ["The plasma frequency is 5.89 eV along a, 4.76 along c and 4.45 along b, with a root mean square of 5.07. On their own k-mesh, these sums have 0.32 states per eV and atom at the Fermi level.", "The resistivity times λ is 11.6 × 10⁻¹⁶ Ω m² along a, 16.4 along c and 17.6 along b, with a harmonic mean of 14.7."]}, "run_times": {"this_property": ["r²SCAN single point with band energies, 8 runs (12 atoms, 192 k-points): from 9 s (bands at 70 k-points) to 50 s (bands at 567 k-points) on 16 vCPUs (AMD EPYC), summing to 2.9 min.", "BoltzTraP2, band interpolation and Boltzmann transport, 4 runs (12 atoms): from 7 s (6 bands, 70 irreducible k-points) to 17 s (7 bands, 1,134 irreducible k-points) on 4 vCPUs (AMD EPYC), summing to 39 s.", "Together these used 49 vCPU-minutes."]}}